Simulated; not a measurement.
{"title": "Further dissociation, on bare Al(111): first AlMe₃ monomer dissociates at its bond to Me; and in this step the fragment gives Me to the face", "sort": "further dissociation", "process": "Steps of this sort occur in chemical vapour and atomic layer deposition. These molecules and this surface are one of many combinations that were calculated for comparison, and need not be a working process.", "equation": "AlMe₂* → AlMe* + Me*", "notation": "A star marks what is bound to the surface. Me is methyl.", "surface": "bare Al(111), carrying the product of AlMe₃ → AlMe₂* + Me*. Its Al atom is bonded to two Al of the face's own", "molecules": ["AlMe₃, trimethylaluminium (TMA)"], "series": [{"series": "on several surfaces: first AlMe₃ monomer dissociates at its bond to Me; and in this step the fragment gives Me to the face", "what_changes": "the surface", "here": "bare Al(111)"}, {"series": "on bare Al(111): AlMe₃ monomer loses one Me after another, the first as it arrives from the gas", "what_changes": "the number of ligands already lost", "here": 1}], "method": {"slab": "The slab was cut from the bulk crystal, with 4 atomic layers. The lowest 2 are held at the bulk's places. The cell has r²SCAN+rVV10's own lattice constants. For this record DFT relaxed all but the 32 held atoms of the slab's 77 (Al₆₅C₃H₉), in a periodic cell of 11.28 by 11.28 Å at 120° (1.10 nm²) that is 25 Å high.", "dft": "Plane-wave PAW DFT in our DFT code, with a cutoff of 510 eV (around which the plane waves fade out), a 3×3 mesh of k-points centred on Γ, Gaussian smearing of 0.2 eV and a dipole correction. Structures were converged on r²SCAN+rVV10's own forces, to 0.03 eV/Å unless a doubt says otherwise, by our optimiser, in which a learned potential only chooses the next point. Each energy is then a single point with a search for lower electronic states, magnetic ones included. The values in rev-vdW-DF2 and RPBE are such single points on r²SCAN+rVV10's structures, and not those methods' own minima or saddles. RPBE has no dispersion term, so can put a state that dispersion binds, as it does a large adsorbed molecule, far too high.", "search": "Paths were searched with the potential PET-MAD (PET-MAD-S 1.6, learned from r²SCAN without spin), with D3(BJ) added. From 6 choices of reacting atoms it relaxed 224 poses with the bonds half made, tried to climb from 32 of them to saddles, and drove the bonds from 20 other starts, and found 52 paths, repeats included. A second learned potential made 156 further searches for saddles. 10 of the lowest paths were then tried in DFT. The record gives one that runs downhill from the gas if there is one, and otherwise the lowest, preferring those without side reactions. Each saddle has a negative curvature in DFT, and was followed down on both sides. A lower path, or another reaction altogether, may exist.", "zero_point_terms": "They are harmonic, from the vibrations of 12 atoms at and around the reacting bonds, with all the others held. Each is for r²SCAN+rVV10's own states, and needn't suit a method whose value is between others.", "warnings": "The optimiser's points go through the program's interface for dynamics, which can warn of a trajectory's energy whenever the search jumps to an unrelated structure. A real change of electronic state at a given structure shows against its single point, and is then listed as a doubt."}, "known_errors": ["This sort of step hasn't been checked against measurements. Where 17 of our saddles' energies from the gas were set against experiments, mostly for small molecules on silicon and metals, r²SCAN+rVV10 was off by 0.38 eV on average (70% of their mean size), and too low in 16. On the same structures the error was 0.30 eV (55%) in rev-vdW-DF2, 0.28 eV (51%) in RPBE.", "In 97 random steps of this kind, searched with one potential, a second search with twice the tries found a path more than 0.1 eV lower, or one with no barrier, in 16, where barriers averaged 0.9 eV. Three slower ones hadn't ended, and neither search can find a mechanism that wasn't among its routes.", "On our structures, mostly of non-metals, VASP's single points repeated 133 of r²SCAN+rVV10's barriers to 0.008 eV on average (1% of their mean size), and 159 reaction energies to 0.012 eV (1%). A finer k-mesh moved such values by under 0.01 eV on average (under 1%), and by 0.17 eV at most.", "Energies are electronic ones, extrapolated to no smearing, with no zero-point, thermal or entropy terms and no spin–orbit coupling. They hold for this slab and coverage, and the slab's size wasn't varied for this case."], "reacting_bonds": {"site_and_mechanism": "towards an Al atom bonded to several Al", "bonds_to_break": ["Al65–C74"], "pairs_that_the_search_drew_together": ["C74–Al50"]}, "outcome": "One saddle was found on the path.", "values": [{"quantity": "barrier", "definition": "The energy of the saddle less that of the surface before the step.", "eV": {"r²SCAN+rVV10": 0.29, "rev-vdW-DF2": 0.28, "RPBE": 0.37}, "agreement": "The slab's 2 methods with dispersion span 0.01 eV, or 3% of r²SCAN+rVV10's value.", "zero_point_term_to_add_eV": {"r²SCAN+rVV10": 0.01}}, {"quantity": "reverse barrier", "definition": "The energy of the saddle less that of the path's end.", "eV": {"r²SCAN+rVV10": 0.12, "rev-vdW-DF2": 0.14, "RPBE": 0.16}, "agreement": "The slab's 2 methods with dispersion span 0.02 eV, or 17% of r²SCAN+rVV10's value.", "zero_point_term_to_add_eV": {"r²SCAN+rVV10": 0.0}}, {"quantity": "reaction energy", "definition": "The energy of the path's end less that of the surface before the step. It's negative where the step releases energy. The product is the minimum in which this path ends, and may not be the lowest.", "eV": {"r²SCAN+rVV10": 0.17, "rev-vdW-DF2": 0.14, "RPBE": 0.21}, "agreement": "The slab's 2 methods with dispersion agree on the sign, and span 0.03 eV, or 18% of r²SCAN+rVV10's value. RPBE, without dispersion, has the same sign as r²SCAN+rVV10.", "zero_point_term_to_add_eV": {"r²SCAN+rVV10": 0.01}}], "rate_constants": {"about": "log₁₀ of rates in s⁻¹ over one saddle at one site, by harmonic transition-state theory. Each takes its method's energies, and r²SCAN+rVV10's quantum vibrations of the atoms that the zero-point terms cover, with those under 50 cm⁻¹ raised to that. The spread is that of the methods with dispersion. It isn't the whole error, since tunnelling, other paths, anharmonic motion and the other atoms' entropy are left out. None is given where a barrier is too low for the theory, or from a molecule that the method binds by under 3kT. They haven't been checked against measurements, and aren't rates of growth or etching.", "tables": [{"of": "From the surface before the step over the saddle.", "rates": [{"celsius": 100, "log10_per_second": {"r²SCAN+rVV10": 7.6, "rev-vdW-DF2": 7.8, "RPBE": 6.6}, "spread_in_decades": 0.2}, {"celsius": 200, "log10_per_second": {"r²SCAN+rVV10": 8.5, "rev-vdW-DF2": 8.6, "RPBE": 7.7}, "spread_in_decades": 0.1}, {"celsius": 300, "log10_per_second": {"r²SCAN+rVV10": 9.0, "rev-vdW-DF2": 9.2, "RPBE": 8.4}, "spread_in_decades": 0.2}, {"celsius": 400, "log10_per_second": {"r²SCAN+rVV10": 9.4, "rev-vdW-DF2": 9.5, "RPBE": 8.9}, "spread_in_decades": 0.1}]}, {"of": "Backwards from the path's end over the saddle.", "rates": [{"celsius": 100, "log10_per_second": {"r²SCAN+rVV10": 10.6, "rev-vdW-DF2": 10.3, "RPBE": 10.1}, "spread_in_decades": 0.3}, {"celsius": 200, "log10_per_second": {"r²SCAN+rVV10": 10.9, "rev-vdW-DF2": 10.7, "RPBE": 10.5}, "spread_in_decades": 0.2}, {"celsius": 300, "log10_per_second": {"r²SCAN+rVV10": 11.2, "rev-vdW-DF2": 11.0, "RPBE": 10.8}, "spread_in_decades": 0.2}, {"celsius": 400, "log10_per_second": {"r²SCAN+rVV10": 11.3, "rev-vdW-DF2": 11.2, "RPBE": 11.0}, "spread_in_decades": 0.1}]}]}, "notes": ["A separate search over sites and conformers found no product of this equation alone that lies more than 0.05 eV below this path's."], "states": {"about": "All of these are r²SCAN+rVV10's, unless a key names another method. An atom's number is its place in the cell, and a bonded neighbour is any atom within about 1.3 times the sum of the covalent radii, which at a saddle can be a mere contact. Energies count from the surface before the step, with any arriving gas far away. An imaginary wavenumber is from DFT's curvature along a direction that the optimiser's model gave, so its size is a lower limit. Bader's charges are left out where their basins were doubtful, and on a slab with covalent bonds between like atoms, where their signs can mislead. Löwdin's are on another scale, and are too positive by the electrons that their orbitals miss, as their mean shows. The dipole is the whole cell's, and is positive where its positive end is on top.", "in_order": [{"state": "the surface before the step", "is": "a minimum", "energy_eV": 0.0, "lengths_Å": {"Al65–C74": 1.97, "C74–Al50": 3.95}, "bonded_neighbours_Å": {"Al50": "10 Al at 2.75 to 2.90", "Al65": "C74 1.97, C70 1.98, Al50 2.75, Al51 2.76, Al55 3.04", "C74": "H76 1.09, H75 1.10, H77 1.10, Al65 1.97"}, "loewdin_charges_e": {"Al50": -0.04, "Al65": 0.73, "C74": -0.82, "mean of all atoms": 0.05}, "work_function_eV": 4.22, "dipole_e_Å": -0.06}, {"state": "the path's start", "is": "a minimum", "energy_eV": -0.01, "lengths_Å": {"Al65–C74": 1.98, "C74–Al50": 3.31}}, {"state": "the saddle", "is": "a saddle", "energy_eV": 0.29, "lengths_Å": {"Al65–C74": 2.6, "C74–Al50": 2.07}, "imaginary_wavenumber_per_cm": 141, "bonded_neighbours_Å": {"Al50": "C74 2.07, Al65 2.86, Al55 2.88, Al51 2.88, Al62 2.90, Al54 2.90, Al49 2.92, Al61 2.92", "Al65": "C70 1.95, Al55 2.57, Al51 2.57, Al50 2.86, Al56 3.01", "C74": "H76 1.09, H77 1.09, H75 1.10, Al50 2.07"}, "loewdin_charges_e": {"Al50": 0.31, "Al65": 0.6, "C74": -0.8, "mean of all atoms": 0.05}, "work_function_eV": 4.0, "dipole_e_Å": 0.07, "other_bonds_since_the_reactants": "Al56–Al65 formed"}, {"state": "the path's end", "is": "a minimum", "energy_eV": 0.17, "lengths_Å": {"Al65–C74": 3.48, "C74–Al50": 2.01}, "bonded_neighbours_Å": {"Al50": "C74 2.01, Al61 2.88, Al49 2.88, Al62 2.90, Al54 2.90, Al55 2.90, Al51 2.90", "Al65": "C70 1.95, Al55 2.61, Al51 2.61, Al56 2.62", "C74": "H76 1.09, H77 1.09, H75 1.09, Al50 2.01"}, "loewdin_charges_e": {"Al50": 0.35, "Al65": 0.51, "C74": -0.79, "mean of all atoms": 0.05}, "work_function_eV": 4.12, "dipole_e_Å": -0.01, "other_bonds_since_the_reactants": "Al56–Al65 formed, and Al50–Al65 parted"}]}, "structures": {"about": "Positions in Å of the reacting groups and the atoms that hold them, with the vacuum along +z. The slab is periodic in its plane, so two bonded atoms may be printed a cell apart. The minima and saddles are r²SCAN+rVV10's.", "the path's start": "Al50 4.24 -0.83 12.87; Al51 2.79 1.63 12.92; Al55 5.69 1.63 12.92; Al56 4.23 4.07 12.85; Al65 4.26 1.08 15.20; C70 4.53 2.62 16.39; C74 4.10 -0.63 16.17; H75 4.00 -1.56 15.62; H76 4.99 -0.73 16.81; H77 3.23 -0.55 16.83", "the saddle": "Al50 4.23 -0.72 13.41; Al51 2.68 1.64 12.83; Al55 5.79 1.63 12.85; Al56 4.24 4.04 12.93; Al65 4.23 1.74 14.88; C70 4.24 2.26 16.76; C74 4.23 -0.80 15.47; H75 4.20 -1.89 15.57; H76 5.14 -0.49 15.99; H77 3.36 -0.43 16.03", "the path's end": "Al50 4.23 -0.83 13.48; Al51 2.73 1.58 12.86; Al55 5.73 1.59 12.88; Al56 4.24 4.15 12.88; Al65 4.22 2.42 14.84; C70 4.23 2.43 16.79; C74 4.25 -1.00 15.48; H75 4.22 -2.06 15.76; H76 5.15 -0.57 15.91; H77 3.38 -0.52 15.94"}, "run_times": ["search for the lowest product with the learned potential PET-MAD and D3(BJ), 2 runs (77 atoms): 346 to 353 s each on 16 vCPUs (AMD EPYC).", "first guesses at the step's saddles with the learned potential PET-MAD and D3(BJ), 2 runs (77 atoms): 334 to 425 s each on 16 vCPUs (AMD EPYC).", "relaxations with a learned potential, and not DFT, 2 runs (77 atoms): 14 to 49 s each on one shared H100.", "checks of the proposed structures with the learned potential PET-MAD and D3(BJ), 3 runs (77 atoms): 21 to 59 s each on 8 vCPUs (AMD EPYC, Intel Xeon).", "r²SCAN+rVV10 relaxation in our DFT code, with the learned potential PET-MAD choosing the steps, 10 runs (64 to 77 atoms): 28 to 250 s each on 16 vCPUs (AMD EPYC, Intel Xeon).", "r²SCAN+rVV10 single point in our DFT code, with a search for lower electronic states, 13 runs (64 to 77 atoms): 92 to 452 s each on 16 vCPUs (AMD EPYC, AMD EPYC 9755, Intel Xeon).", "r²SCAN+rVV10 relaxation of a molecule in our DFT code, with the learned potential PET-MAD choosing the steps (13 atoms): 20 s on 8 vCPUs (AMD EPYC).", "r²SCAN+rVV10 single point of a molecule in our DFT code, with a search for lower electronic states (13 atoms): 33 s on 8 vCPUs (AMD EPYC).", "search for the step's paths with the learned potential PET-MAD and D3(BJ) (77 atoms): 2,042 s on 16 vCPUs (AMD EPYC).", "searches for saddles and their ends with a learned potential, and not DFT, 3 runs (77 atoms): 8 to 38 s each on one shared H100.", "turning groups about their bonds, with no energies: 2 s on 4 vCPUs (Intel Xeon).", "r²SCAN+rVV10 search for saddles and their ends in our DFT code, with the learned potential PET-MAD choosing the steps (77 atoms): 4,309 s on 16 vCPUs (Intel Xeon).", "rev-vdW-DF2 single point in our DFT code, with a search for lower electronic states (77 atoms): 89 s on 16 vCPUs (AMD EPYC).", "RPBE single point in our DFT code, with a search for lower electronic states (77 atoms): 62 s on 16 vCPUs (AMD EPYC).", "rev-vdW-DF2 single points on 2 structures in our DFT code, with a search for lower electronic states (77 atoms): 209 s on 16 vCPUs (AMD EPYC).", "RPBE single points on 2 structures in our DFT code, with a search for lower electronic states (77 atoms): 120 s on 16 vCPUs (AMD EPYC).", "r²SCAN+rVV10 force constants by finite differences in our DFT code, 3 runs (77 atoms): 631 to 899 s each on 16 vCPUs (AMD EPYC, Intel Xeon)."]}